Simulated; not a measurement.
{"formula": "YAg", "space_group": "Pm-3m", "property": "optical response and colour of a metal", "method": {"name": "r²SCAN", "program": "dft", "known_error": "In our tests on 21 metals, its reflectance near 633 nm missed the measured one by 4 percentage points in the median, but by 19 to 28 in copper, TiN and AuAl₂, and in an earlier test by 38 in VN."}, "notes": ["The spectrum is that of independent particles, without local fields or spin–orbit coupling. The free electrons' damping isn't calculated, but taken as 0.1 eV. The transitions between bands are smeared by 0.1 eV, and their lifetimes, which would smooth peaks and dips, are left out.", "A reflectance is a flat surface's at normal incidence, and the colour is that of its mirror reflection in daylight. They and ε are means over polarisations. The film is free-standing and has that mean ε, and the sunlight is AM1.5G. The sphere is far smaller than the wavelength, and a value for a range is a mean over photon energy.", "r²SCAN puts the filled d bands of Ag too high, so any transitions from them begin too low, in a true metal by some tenths of an eV.", "The lowest plasmon is taken as the first energy at which ε₁ rises through zero with an ε₂ under 2, or under 5 if that zero is sharp. The strongest peak of energy loss can lie far higher. Over 8 eV ε₁ often grazes zero, so the plasmon can be many eV wide, and another zero could have counted. Its energy hasn't been tested against measurement."], "caution": "The crystal's structure or ground state is in some doubt; see the notes after the results.", "structure": {"cell": {"a": 3.625}, "sites": [["Y", "1a", 0, 0, 0], ["Ag", "1b", 0.5, 0.5, 0.5]], "relaxed_in": "r²SCAN", "starting_structure": "a calculated one from the Alexandria database"}, "values": {"unscreened_plasma_energy_of_free_electrons_eV": 5.09, "lowest_plasmon_eV": 11.38, "interband_onset_eV": null, "reflectance_percent": {"450 nm": 35, "550 nm": 39, "633 nm": 51, "650 nm": 54}, "permittivity_at_633_nm": {"ε1": -3.6, "ε2": 6.2}, "interband_ε2": {"0.5 eV": 55, "0.75 eV": 53, "1 eV": 22, "1.25 eV": 9.1, "1.5 eV": 6.2, "2 eV": 5.9, "3 eV": 5.6, "5 eV": 5.3}, "plasmonic_quality_−ε1/ε2_at_633_nm": 0.59, "colour_CIELAB": {"L*": 70, "a*": 8, "b*": 7, "C*": 11}, "sunlight_absorbed_by_an_opaque_piece_percent": 38, "daylight_through_a_10_nm_film_percent": 54, "absorption_of_a_small_sphere_in_water_um2_per_um3": {"400 to 700 nm": 34, "700 to 1350 nm": 7.5}, "mean_interband_ε2_from_800_to_2500_nm": 28}, "ground_state": {"method": "r²SCAN", "program": "dft", "energy_above_hull_meV_per_atom": 0, "magnetic_order": "none"}, "notes_on_the_results": {"notes": ["The mean ε₁ first rises through zero at 2.43 eV, but with an ε₂ of 6.6 that is too damped to count as a plasmon. The lowest zero that is sharp, or has little loss, is the plasmon at 11.38 eV.", "Up to 8 eV, the mean ε₂ of the transitions between bands has local peaks of 58 at 0.6 eV, 8.3 at 4.3 eV and 8.6 at 6.0 eV. It is already over 1 at 0.3 eV, the lowest energy that is looked at, so no onset is given. A clear window, in which it stays under 1 just above the plasmon, is looked for only where the plasmon lies under 5 eV.", "Between 0.5 and 5 eV, a small sphere of it in water absorbs with its most prominent peak at 2.96 eV, where its cross-section for each volume is 37 μm² per μm³ and ε is 0.42 + 5.8i. By 5 eV that cross-section has risen further, to 74. The sphere's plasmon needs ε₁ near −3.5 and a small ε₂.", "The remaining notes are on the crystal's structure and ground state.", "The crystal's relaxation began in space group P2_1/m with 4 atoms in the primitive cell, and ended within 0.03 Å of the higher symmetry of space group Pm-3m.", "Learned potentials relaxed some other structures of this formula and put them higher, and DFT didn't calculate them, so one may still be lower."]}, "run_times": {"this_property": ["r²SCAN single point with independent-particle optics (2 atoms, 1,372 k-points, 36 bands, k·p interpolation between the k-points): 18 s on 4 vCPUs (Intel Xeon)."]}}